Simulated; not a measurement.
{"formula": "H5As3O10", "space_group": "P-1", "property": "electronic permittivity and Born charges", "method": {"name": "HSE06 perturbation theory, with the ions held, on the structure from r²SCAN+rVV10", "program": "dft", "known_error": "In our tests of HSE06 on 19 crystals without moments, the electronic permittivity was typically 2% from the measured one, and at worst 35% too low, but no tested crystal was molecular or hydrogen-bonded."}, "notes": ["The indices and the reflectance, at normal incidence, hold well below the gap and above the vibrations, and the polarisability is by Clausius and Mossotti's relation. A single permittivity is a mean over directions, and the single index and the reflectance follow from the mean electronic permittivity. The principal indices are listed lowest first, and the birefringence is their spread.", "Tensors have x along a and y in the plane of a and b, and a Born tensor is that of the atom at its site's listed position, with a row for each direction of the field. An element's sites are numbered in the structure's order.", "The remaining notes are on the crystal's structure and ground state.", "The gap in r²SCAN+rVV10 is typically 20 to 30% too narrow, by our tests."], "caution": "Some of these results are doubtful; see the notes after them.", "structure": {"cell": {"a": 4.666, "b": 5.645, "c": 7.128, "alpha": 100.49, "beta": 98.03, "gamma": 100.67}, "sites": [["H", "1a", 0, 0, 0], ["H", "2i", 0.2205, 0.6654, 0.8937], ["H", "2i", 0.439, 0.3009, 0.3293], ["As", "1f", 0.5, 0, 0.5], ["As", "2i", 0.1079, 0.2591, 0.7727], ["O", "2i", 0.0004, 0.794, 0.021], ["O", "2i", 0.1817, 0.735, 0.3979], ["O", "2i", 0.3228, 0.5515, 0.8169], ["O", "2i", 0.3341, 0.0633, 0.7229], ["O", "2i", 0.3096, 0.1986, 0.3945]], "relaxed_in": "r²SCAN+rVV10", "starting_structure": "a calculated one from the Materials Project"}, "values": {"electronic_permittivity": 2.82, "refractive_index": 1.68, "principal_refractive_indices": [1.649, 1.665, 1.724], "birefringence": 0.074, "reflectance_below_the_gap": 0.064, "electronic_polarisability_Å3_per_formula_unit": 16.1, "electronic_permittivity_tensor": [[2.92, -0.02, -0.08], [-0.02, 2.75, 0.04], [-0.08, 0.04, 2.8]], "born_charges_e": [{"site": "H1", "mean": 1.14, "tensor": [[0.27, 0.04, 0.07], [-0.36, 2.64, -0.44], [0.23, -1.3, 0.5]]}, {"site": "H2", "mean": 0.76, "tensor": [[0.81, -0.29, -0.33], [-0.53, 0.62, 0.36], [-0.63, 0.31, 0.86]]}, {"site": "H3", "mean": 0.65, "tensor": [[0.57, 0.1, -0.14], [0.37, 0.84, -0.36], [-0.19, -0.26, 0.55]]}, {"site": "As1", "mean": 4.5, "tensor": [[5.36, 1.32, -1.12], [-0.27, 3.52, 0.64], [0.25, 0.9, 4.63]]}, {"site": "As2", "mean": 3.59, "tensor": [[3.77, -0.28, 0.18], [0.38, 3.24, 0.28], [-0.23, 0.3, 3.74]]}, {"site": "O1", "mean": -1.75, "tensor": [[-1.23, 0.01, 0.32], [0.21, -2.17, 0.26], [0.47, 0.74, -1.84]]}, {"site": "O2", "mean": -1.63, "tensor": [[-2.03, -0.41, -0.65], [-0.32, -1.22, -0.32], [-0.75, -0.37, -1.65]]}, {"site": "O3", "mean": -1.42, "tensor": [[-1.19, -0.01, 0.18], [-0.13, -1.83, -0.28], [0.34, -0.37, -1.25]]}, {"site": "O4", "mean": -1.67, "tensor": [[-2.19, 0.38, 0.84], [0.41, -1.09, -0.29], [0.76, -0.33, -1.73]]}, {"site": "O5", "mean": -1.34, "tensor": [[-1.32, -0.16, 0.12], [-0.08, -1.47, 0.25], [-0.02, 0.17, -1.25]]}]}, "ground_state": {"method": "r²SCAN+rVV10", "program": "dft", "energy_above_hull_meV_per_atom": 0, "magnetic_order": "none"}, "notes_on_the_results": {"notes": ["Light that passes straight through the layers has indices of 1.657 and 1.719, which differ by 0.062.", "The structure's stability wasn't tested in HSE06. In r²SCAN+rVV10 a vibration at Γ is imaginary, at 486i cm⁻¹."]}, "run_times": {"this_property": ["HSE06 single point (18 atoms, 18 k-points): 9 s on 16 vCPUs (AMD EPYC).", "HSE06 DFPT permittivity and Born charges with their ground state (18 atoms, 18 k-points, further k-points of its own for the field's response): 67 s on 16 vCPUs (AMD EPYC).", "Together these used 20 vCPU-minutes."]}}